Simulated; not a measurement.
{"formula": "HfTi5Ga6", "space_group": "Immm", "property": "Bader charges", "method": {"name": "r²SCAN, with Bader's analysis of the density", "program": "our DFT code", "known_error": "In our tests on over 100 crystals, our DFT code's and VASP's mean charges of an element differed by 0.01 e in the median, and by about 0.3 e at most, in perchlorates, where our DFT code's match a calculation with all the electrons."}, "notes": ["A Bader charge is not an oxidation state: in a salt it's usually smaller, and in an alloy it also counts how the atoms share the space.", "Our own script averages the atoms' charges, and gives any maximum of the density on a bond between two like atoms of a non-metal or metalloid to those atoms.", "Electrons between the atoms, as in an electride, count as an atom's unless the density has a maximum there.", "The values leave out spin–orbit coupling."], "values": {"mean_charges_e": {"Hf": 0.91, "Ti": 0.95, "Ga": -0.95}, "mean_basin_volumes_Å3": {"Hf": 15.8, "Ti": 12.0, "Ga": 19.1}}, "structure": {"cell": {"a": 3.997, "b": 7.954, "c": 11.995}, "sites": [["Hf", "2a", 0, 0, 0], ["Ti", "2d", 0.5, 0, 0.5], ["Ti", "4i", 0, 0, 0.3334], ["Ti", "4j", 0.5, 0, 0.171], ["Ga", "4h", 0, 0.2455, 0.5], ["Ga", "8l", 0, 0.252, 0.1685]], "relaxed_in": "r²SCAN", "starting_structure": "a calculated one from the Alexandria database"}, "ground_state": {"method": "r²SCAN", "program": "our DFT code", "energy_above_hull_meV_per_atom": 36, "magnetic_order": "none"}, "run_times": {"this_property": ["Our DFT code, r²SCAN single point with Bader charges (12 atoms, 432 k-points): 49 s on 4 vCPUs (AMD EPYC)."]}}